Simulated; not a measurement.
{"formula": "Nb3V8Au", "space_group": "P3m1", "property": "magnetic ground state among collinear orders", "method": {"name": "r²SCAN", "program": "dft", "known_error": "On metals of V to Ni other than oxides and halides in our tests, it told rightly whether a magnet has a net moment or is an antiferromagnet in 82 of 96, made strong magnets' net moments 14% too large on average, and gave moments to 13 of 22 that have no magnetic order. Its competing phases and elements may have used any of our builds. Put on one zero, their energies agreed within 0.13 meV per atom in nine of ten, but about one magnetic run in fifty ended in another state."}, "notes": ["The moments are spins alone, and a site's is that within a sphere whose radius is about 0.4 of its atom's shortest bond.", "A label such as Nb1 counts that element's sites, in the structure's order.", "The values with spin–orbit coupling rest on a further run, with no atom moved and the spins started along c. All the others leave it out.", "Moments that are too large can reverse the polarisation's sign, as they do in iron.", "In our tests r²SCAN made most magnetic metals' net moments too large, a few by over half. A weak moment can be several times too large, and even a large one may not be real."], "caution": "Some of these results are doubtful; see the notes after them.", "values": {"magnetic_order": "ferromagnetic", "kind_of_order_is_decided_in_this_method": false, "net_moment_μB_per_formula_unit": 1.01, "magnetisation_T": 0.066, "site_moments_μB": {"Nb1": -0.05, "Nb3": 0.04, "V1": 0.33, "V2": 0.86, "V3": -0.09, "V4": -0.06}, "spin_polarisation_at_fermi_level_percent": -14, "with_spin_orbit": {"sizes_of_spin_moments_μB": {"V": {"from": 0.06, "to": 0.87}}, "net_spin_moment_μB_per_formula_unit": 1.0}, "without_it_on_the_same_k_points": {"sizes_of_spin_moments_μB": {"V": {"from": 0.06, "to": 0.88}}, "net_spin_moment_μB_per_formula_unit": 1.0}, "list_of_orders": [{"order": "parallel spins", "energy_meV_per_magnetic_atom": 0}, {"order": "spins opposed in all of the V1–V2 pairs at 4.09 Å and none of the V1–V1 pairs at 5.04 Å", "energy_meV_per_magnetic_atom": 0.1}, {"order": "spins opposed in none of the V1–V2 pairs at 4.09 Å and 2/3 of the V1–V1 pairs at 5.04 Å", "energy_meV_per_magnetic_atom": 4.8}]}, "structure": {"cell": {"a": 5.037, "c": 8.158}, "sites": [["Nb", "1a", 0, 0, 0], ["Nb", "1a", 0, 0, 0.3746], ["Nb", "1b", "1/3", "2/3", 0.4979], ["V", "1c", "2/3", "1/3", 0.4398], ["V", "1c", "2/3", "1/3", 0.9389], ["V", "3d", 0.5, 0.5, 0.1853], ["V", "3d", 0.8369, 0.1631, 0.6861], ["Au", "1b", "1/3", "2/3", 0.8757]], "relaxed_in": "r²SCAN", "starting_structure": "a calculated one from the Alexandria database"}, "ground_state": {"method": "r²SCAN", "program": "dft", "energy_above_hull_meV_per_atom": 73}, "notes_on_the_results": {"notes": ["By their coarse meshes of k-points, the list's energies can be several meV off.", "The polarisation is averaged over about 0.1 eV, and is negative since it favours the minority spin.", "The magnetic order is undecided, since the lowest states are too close to rank with confidence. One of them has opposed spins and no net moment, and the values are for another.", "No state is clearly lower than this one, of those found from 14 collinear starts. The list's distances and energies, per magnetic atom, are from rougher runs with fewer k-points, on the structure relaxed from parallel spins. With the full k-points, and relaxed only where that promised a gain, the best other state lies 0.8 meV per magnetic atom lower. That is so slight that parallel spins are shown by convention. The list leaves out further states, from +9.8 up. The atoms that count as magnetic here are 1/8 of the V."]}}